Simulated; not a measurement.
{"formula": "KMnICl2", "space_group": "P2_1/m", "property": "band gap", "method": {"name": "HSE06, without phonons or spin–orbit coupling, but for the values that name the coupling", "program": "dft"}, "notes": ["Whether the gap is direct is judged in the zone of the magnetic cell, which is twice as large as the crystal's primitive cell and folds its bands.", "Excitations within a partly filled d shell can absorb light far below this gap.", "That is with the moments along c, and is only an estimate, since a magnet's band edges may be other states in the two methods.", "The remaining notes are on the crystal's structure and ground state.", "r²SCAN+U+rVV10 can choose the wrong magnetic order, or give one to a crystal that really has none."], "caution": "The crystal's structure or ground state is in some doubt; see the notes after the results.", "values": {"band_gap_eV": 5.07, "gap_type": "direct", "least_direct_gap_eV": 5.07, "band_gap_with_spin_orbit_eV": 4.9, "sizes_of_the_largest_moments_within_atomic_spheres_μB": {"Mn": 4.34}}, "structure": {"cell": {"a": 8.385, "b": 5.226, "c": 7.27, "beta": 92.74}, "sites": [["K", "2e", 0.1619, 0.25, 0.276], ["Mn", "2e", 0.4495, 0.25, 0.8071], ["I", "2e", 0.1248, 0.25, 0.7694], ["Cl", "2e", 0.5256, 0.25, 0.139], ["Cl", "2e", 0.6602, 0.25, 0.609]], "relaxed_in": "r²SCAN+U+rVV10 (U = 1.7 eV on Mn)", "starting_structure": "a calculated one from the Alexandria database"}, "ground_state": {"method": "r²SCAN+U+rVV10", "program": "dft", "energy_above_hull_meV_per_atom": 62, "band_gap_eV": 4.35, "band_gap_with_spin_orbit_eV": 4.18, "magnetic_order": "antiferromagnetic"}, "notes_on_the_results": {"notes": ["The gap with spin–orbit coupling is HSE06's, less the 0.17 eV that the coupling takes from the gap in r²SCAN+U+rVV10 on this structure.", "The remaining notes are on the crystal's structure and ground state.", "The crystal's relaxation moved far from the starting structure."], "on_the_method": {"known_error": "We have no test on such salts of divalent manganese, and in our tests on ten ionic halides without moments, to which it gave 4 to 6 eV, HSE06 was 1.1 to 2.6 eV narrower than the measured band gap."}}, "run_times": {"this_property": ["HSE06 single point with band energies (20 atoms, 12 k-points, bands at 4 k-points, spin-polarised): 58 s on 32 vCPUs (Intel Xeon)."]}}